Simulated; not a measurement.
{"formula": "Sr2PdZn3Sn4", "space_group": "P-4m2", "property": "orbital make-up of the electronic states", "method": {"name": "r²SCAN, with Löwdin's projections of the states", "program": "our DFT code", "known_error": "In our tests on 61 crystals, our DFT code and VASP agreed within 0.05 eV on a centre and 1 point on a share nine times in ten, but another choice of orbitals often changes a share by 10 to 60% of itself, and typically moves a centre by 0.1 eV, or by 0.3 for an early metal's d and 0.7 for a metal's p."}, "notes": ["Our DFT code projects the states on free atoms' orbitals, made orthogonal by Löwdin's method, and our own script averages over energy, so counts and shares are approximate.", "A shell's centre is the mean energy of the middle 80% of its filled states, over all its element's atoms, and its marks are the means around their 10% and 90% points. Its count includes its share of the bonds, so a formally empty shell has one too.", "In our tests against measurement (in arXiv:1505.05245 and arXiv:2007.11150), r²SCAN put the d states of Zn and Cd 1.6 to 3.2 eV too high.", "Energies are from the Fermi level, and states are counted down to −12 eV, or −17 for Zn 3d, Sn 5s and Sn 5p. A shell may have gaps between its marks, so its centre is a mean and needn't be a level. Weight in a distant band can pull a mark far out, and the centre too.", "Densities of states are of both spins, and are converged to about 5%, except beside narrow peaks and in dips. Those at the Fermi level are averaged over about 0.1 eV, so beside a steep edge they take in its tail.", "The rest of the states lies in shells that aren't named, such as most elements' outer s, or in no orbital, as between the atoms. Most metals' empty p shells aren't projected on, so their neighbours' counts and shares take in part of that weight.", "The empty d shell of Sr is projected on for the shares, and not for the counts.", "The d shell of Sr is wide enough to take in part of the neighbours' states, so its weight at the Fermi level can be too high.", "These states are calculated without spin–orbit coupling, which would split Sn 5p."], "structure": {"cell": {"a": 4.635, "c": 11.195}, "sites": [["Sr", "2g", 0, 0.5, 0.239], ["Pd", "1a", 0, 0, 0], ["Zn", "1b", 0.5, 0.5, 0], ["Zn", "2g", 0, 0.5, 0.6399], ["Sn", "1c", 0.5, 0.5, 0.5], ["Sn", "1d", 0, 0, 0.5], ["Sn", "2g", 0, 0.5, 0.8752]], "relaxed_in": "r²SCAN", "starting_structure": "a calculated one from the Alexandria database"}, "values": {"filled_shells": {"Pd 4d": {"electrons_per_atom": 9.5, "centre_eV": -3.0, "lower_mark_eV": -4.0, "upper_mark_eV": -1.6}, "Zn 3d": {"electrons_per_atom": 10.0, "centre_eV": -7.71, "lower_mark_eV": -8.0, "upper_mark_eV": -7.4}, "Sn 5s": {"electrons_per_atom": 1.7, "centre_eV": -7.44, "lower_mark_eV": -9.7, "upper_mark_eV": -2.6}, "Sn 5p": {"electrons_per_atom": 3.5, "centre_eV": -2.73, "lower_mark_eV": -6.3, "upper_mark_eV": -0.6}}, "states_at_the_fermi_level_per_eV_per_atom": 0.35, "mean_states_per_eV_per_atom_in_ranges_from_the_fermi_level": {"−1.5 to 0 eV": 0.42, "−0.3 to 0 eV": 0.36, "0 to 0.3 eV": 0.35, "0 to 1.5 eV": 0.26}, "shares_at_the_fermi_level_percent": {"Sn 5p": 52, "Sr 4d": 20, "Pd 4d": 9, "Sn 5s": 6, "Zn 3d": 1, "the rest": 12}, "states_at_the_fermi_level_per_eV_per_atom_of_its_element": {"Sr 4d": 0.35, "Pd 4d": 0.31, "Zn 3d": 0.011, "Sn 5s": 0.052, "Sn 5p": 0.46}}, "ground_state": {"method": "r²SCAN", "program": "our DFT code", "energy_above_hull_meV_per_atom": 43, "magnetic_order": "none"}, "notes_on_the_results": {"notes": ["Within 1.5 eV of the Fermi level the density of states, per eV and atom and averaged over about 0.1 eV, is highest (0.52) at −0.95 eV. Within 1.5 eV of the Fermi level it is lowest (0.18) at +0.50 eV."]}, "run_times": {"this_property": ["Our DFT code, r²SCAN single point with density of states, 2 runs (10 atoms, 256 k-points, 1,176-point k-mesh for the density of states): 38 to 40 s each on 16 vCPUs (AMD EPYC).", "Of these, the runs added for the analysis of the shells (methods run: r²SCAN) used 10 vCPU-minutes.", "Of these, the runs added for the analysis of the Fermi level (methods run: r²SCAN) used 11 vCPU-minutes.", "A calculation may also rest on runs that weren't added for it."]}}